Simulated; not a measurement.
{"formula": "Fe3PdN", "space_group": "Pm-3m", "property": "surface energy and work function", "of": {"face": "(1 0 0)", "terminations": ["FePd, with Fe2N at 1.92 Å beneath it as cut", "Fe2N, with FePd at 1.92 Å beneath it as cut"]}, "method": {"name": "r²SCAN on a slab", "program": "dft", "known_error": "In our r²SCAN tests on four faces of Fe and Ni, work functions were 0.25 to 1.0 eV too low, and Fe's mean surface energy matched measurement; other magnets' are untested."}, "notes": ["The slab was started in the crystal's magnetic order, and no other was tried at the face.", "The surface stress is rough: in our test on one face of a metal, it went from 0.8 to 1.9 N/m with the mesh and the thickness.", "The moments are sizes, for each element's outermost atoms, however deep those lie. Each is within a sphere whose radius is about 0.4 of its atom's shortest bond, so a change in that bond at the face changes the value by that alone.", "The cut breaks 27.0 Fe–Fe (2.72 Å), 27.0 Fe–Pd (2.72 Å) and 6.8 Fe–N (1.92 Å) bonds per nm², for the two new faces together.", "The slab's two sides differ, so its energy and stress are their means, and any pair of numbers is in the order of the terminations.", "The slab is bare and stoichiometric. A learned potential (PET-OMat) chose its cut and starting positions, from which r²SCAN relaxed it, with its middle held. A reconstruction may have been missed, and no other thickness was tried.", "The remaining notes are on the crystal's structure and ground state.", "r²SCAN can give a metal moments that are too large, or that the real one lacks, and can choose the wrong order."], "structure": {"cell": {"a": 3.846}, "sites": [["Fe", "3c", 0, 0.5, 0.5], ["Pd", "1a", 0, 0, 0], ["N", "1b", 0.5, 0.5, 0.5]], "relaxed_in": "r²SCAN", "starting_structure": "a calculated one from the Materials Project", "slab": {"atoms": 15, "thickness_A": 11.5, "surface_cell": {"a": 3.85, "b": 3.85, "gamma": 90.0}}}, "values": {"mean_surface_energy_J_per_m2": 1.79, "work_function_eV": [4.61, 4.15], "mean_tensile_surface_stress_averaged_over_directions_N_per_m": 2.1, "outer_atoms_move_out_from_slab_middle_A": [{"Fe": 0.07, "Pd": -0.07}, {"Fe": -0.12, "N": 0.11}], "moment_within_spheres_of_topmost_atoms_μB": [{"Fe": 3.21, "Pd": 0.32}, {"Fe": 2.88, "Pd": 0.43}], "their_moment_within_spheres_in_the_crystal_μB": [{"Fe": 2.7, "Pd": 0.37}, {"Fe": 2.7, "Pd": 0.37}]}, "ground_state": {"method": "r²SCAN", "program": "dft", "energy_above_hull_meV_per_atom": 0, "magnetic_order": "ferromagnetic"}, "run_times": {"this_property": ["The learned potential PET-OMat, first guess at the structure, which DFT may not use (5 atoms): 10 s on 4 vCPUs (Intel Xeon).", "The learned potential PET-OMat, screening and relaxations of candidate slabs, 3 runs (at most 96 atoms): from 28 s (1 face) to 1.9 min (7 faces) on 16 vCPUs, summing to 2.9 min.", "r²SCAN relaxation in a fixed cell, 6 runs (spin-polarised, cell with vacuum): from 29 s (15 atoms, 100 k-points, 5 steps) to 2.9 min (50 atoms, 28 k-points, 7 steps) on 16 vCPUs (AMD EPYC), summing to 9.6 min.", "r²SCAN single point, 9 runs (spin-polarised): from 27 s (15 atoms, 225 k-points, cell with vacuum) to 2.6 min (40 atoms, 80 k-points, cell with vacuum) on 16 vCPUs (AMD EPYC), summing to 11 min.", "r²SCAN single point, 3 runs (5 atoms, spin-polarised): from 26 s (3,825 k-points) to 78 s (3,600 k-points) on 4 vCPUs (AMD EPYC), summing to 2.3 min.", "Together these used 6.5 vCPU-hours.", "These runs were for 6 cuts of its faces together."]}}